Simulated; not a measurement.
{"formula": "KAs4O6(N3)", "space_group": "P6/mmm", "property": "Seebeck coefficient against doping and temperature", "of": {"carriers": "electrons"}, "method": {"name": "Boltzmann equation at a constant relaxation time, on HSE06's bands with spin–orbit coupling, as our own script fitted them to its levels and r²SCAN's", "program": "The DFT code and BoltzTraP2 26.3.1", "known_error": "In our only tests with gaps over 1 eV in r²SCAN, on three oxides and TiCoSb, whose gaps reach 2.2 eV, it fell short of all 14 measured coefficients, typically by a third. Our checks add no k-points between the lines that a note describes, so a value can occasionally be off by several times what they show, above all where many bands cross near an edge, as in a supercell."}, "notes": ["Each mass is that of one parabolic band with as many electrons and the same conductivity or Seebeck coefficient.", "The values without an axis are for grains of all orientations side by side.", "While one sign of carrier conducts, the coefficient depends on how the relaxation time changes with energy, and not on its length. The second set of values has scattering in proportion to the density of states, which in doped crystals missed measurements by more, nearly always falling short, and sometimes had the wrong sign.", "Doping only moves the Fermi level in the static crystal's bands, which is crude at 10²¹ per cm³. Phonon drag and polarons are left out, and whether the crystal can be so doped or so heated isn't calculated.", "The remaining notes are on the crystal's structure and ground state.", "r²SCAN makes azides too stable beside N₂. So an azide can seem stable though the real one would release energy by giving off N₂.", "The gap in r²SCAN is typically 20 to 30% too narrow, by our tests."], "values": {"net_doping_per_cm3": [1e+18, 1e+19, 1e+20, 1e+21], "seebeck_coefficient_microvolt_per_K": {"300 K": [-398, -209, -63, -54], "600 K": [-505, -311, -148, -89], "900 K": [-619, -423, -244, -132]}, "seebeck_coefficient_with_scattering_by_density_of_states_microvolt_per_K": {"300 K": [-348, -166, -30, 88], "600 K": [-447, -253, -84, 40], "900 K": [-538, -341, -156, -4]}, "seebeck_coefficient_by_axis_microvolt_per_K": {"a": {"300 K": [-399, -211, -65, -15], "600 K": [-502, -308, -140, -55], "900 K": [-605, -408, -226, -105]}, "c": {"300 K": [-389, -199, -55, -158], "600 K": [-520, -328, -195, -180], "900 K": [-683, -488, -316, -200]}}, "conductivity_over_relaxation_time_1e18_per_ohm_m_s": {"300 K": [0.065, 0.65, 6.2, 18], "600 K": [0.053, 0.52, 4.1, 15], "900 K": [0.027, 0.27, 2.3, 12]}, "conductivity_over_relaxation_time_by_axis_1e18_per_ohm_m_s": {"a": {"300 K": [0.082, 0.82, 8.1, 19], "600 K": [0.067, 0.66, 5.3, 16], "900 K": [0.033, 0.33, 2.8, 12]}, "c": {"300 K": [0.031, 0.3, 2.4, 14], "600 K": [0.024, 0.24, 1.9, 12], "900 K": [0.015, 0.15, 1.4, 10]}}, "fermi_level_above_the_conduction_band_bottom_eV": {"300 K": [-0.05, 0.02, 0.16, 0.32], "600 K": [-0.17, -0.05, 0.1, 0.27], "900 K": [-0.36, -0.18, 0.01, 0.21]}, "conductivity_mass_in_electron_masses": {"300 K": [0.44, 0.44, 0.45, 1.6], "600 K": [0.53, 0.54, 0.68, 1.9], "900 K": [1.0, 1.1, 1.2, 2.4]}, "seebeck_mass_in_electron_masses": {"300 K": [0.47, 0.48, 0.46, 1.8], "600 K": [0.55, 0.56, 0.65, 1.6], "900 K": [0.88, 0.9, 1.0, 1.7]}, "highest_power_factor_over_relaxation_time_1e10_W_per_m_K2_s": {"300 K": 5.0, "600 K": 12, "900 K": 20}, "doping_at_that_power_factor_per_cm3": {"300 K": 1e+21, "600 K": 1e+21, "900 K": 1e+21}, "seebeck_coefficient_at_that_power_factor_microvolt_per_K": {"300 K": -54, "600 K": -89, "900 K": -132}, "with_a_coefficient_of_at_least_100_microvolt_per_K": {"highest_power_factor_over_relaxation_time_1e10_W_per_m_K2_s": {"300 K": 3.3, "600 K": 9.9}, "doping_at_that_power_factor_per_cm3": {"300 K": 3e+19, "600 K": 4e+20}, "seebeck_coefficient_at_that_power_factor_microvolt_per_K": {"300 K": -132, "600 K": -101}}, "gap_of_these_bands_eV": 4.11}, "structure": {"cell": {"a": 5.237, "c": 9.551}, "sites": [["K", "1a", 0, 0, 0], ["As", "4h", "1/3", "2/3", 0.2714], ["O", "6i", 0.5, 0, 0.1698], ["N", "1b", 0, 0, 0.5], ["N", "2e", 0, 0, 0.3767]], "relaxed_in": "r²SCAN", "starting_structure": "a measured one from the Crystallography Open Database"}, "ground_state": {"method": "r²SCAN", "program": "dft", "energy_above_hull_meV_per_atom": 99, "magnetic_order": "none"}, "notes_on_the_results": {"notes": ["The bands are r²SCAN's, corrected by a fit to HSE06's own levels at 38 k-points. Near the edges the fit misses a point that is left out of it by about 1 meV, on average.", "The bands have a gap of 4.11 eV, against a gap of 3.35 eV in r²SCAN with spin–orbit coupling.", "Within 0.3 eV of their bottom, the conduction bands have minima at Γ (one valley).", "The sums count the calculated bands' states within 1.2 eV of the band edges, with BoltzTraP2's limit on the Fermi function's argument (fd._FD_XMAX) set to 60. For the second set, our script finds the mean squared velocity at each energy in bins of 0.005 meV, on up to eight randomly shifted k-meshes.", "BoltzTraP2 interpolated the bands from 153 k-points that symmetry leaves distinct, and misses further points near the edges by about 1 meV. The crystal's lattice planes lie up to 9.6 Å apart, so each k-point near a band edge was put on a line of 16 across the zone, at right angles to those planes. As a check, the sums were repeated with lines of half as many, and with a Fourier series that is smoother from one line to the next, each time with other random shifts. That changes the given tables of Seebeck coefficients and conductivities by 1% or less, with a coefficient's size taken as at least 86 μV/K and at most 500.", "The highest power factor is sought among the dopings of 10¹⁷ to 10²¹ per cm³ that give the coefficient the carriers' own sign, and leave the Fermi level within 0.5 eV of the gap. At 300, 600 and 900 K it is still rising at one of those limits. At 300 and 600 K its coefficient is under 100 μV/K in size, so the carriers' own conduction of heat would leave a poor thermoelectric."]}, "run_times": {"this_property": ["r²SCAN+SOC single point with band energies, 5 runs (14 atoms, 75 k-points): from 5 s (bands at 8 k-points) to 17 s (bands at 72 k-points) on 16 vCPUs, summing to 54 s.", "Gaussian-process model of a hybrid's correction to the bands, 3 runs: 1 s each on 4 vCPUs (Intel Xeon), summing to 3 s.", "HSE06+SOC single point with band energies, 3 runs (14 atoms, 32 k-points, light settings): from 71 s (bands at 9 k-points) to 2.2 min (bands at 12 k-points) on 16 vCPUs, summing to 4.5 min.", "r²SCAN+SOC single point with band energies (14 atoms, 75 k-points, bands at 90 k-points): 61 s on 16 vCPUs (Intel Xeon).", "BoltzTraP2, band interpolation and Boltzmann transport, 3 runs (14 atoms, 8 bands): from 13 s (93 irreducible k-points) to 29 s (153 irreducible k-points) on 4 vCPUs (AMD EPYC), summing to 56 s.", "BoltzTraP2, band interpolation and search for valleys (14 atoms, 8 bands, 69 irreducible k-points): 3 s on 4 vCPUs (AMD EPYC).", "Together these used 1.8 vCPU-hours."]}}